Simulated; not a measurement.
{"series": "The intrinsic stacking fault on (1 1 1) in diamond-cubic Si(1−x)Ge(x)", "what_changes": "the composition", "about": "These values are gathered from the members' own records, and the series may have further members that aren't given here. A pair of members is compared in the methods that have both. The methods disagree on it if two put it in opposite orders, each by more than any stated margin, and it's otherwise too close to tell if one is within that margin. Signs are counted likewise. A percentage is null where the mean size is within the margin. Agreement between methods doesn't show that they're right.", "quantities": [{"quantity": "the fault's energy, in mJ/m²", "methods_and_checks": ["r²SCAN relaxed a member in our DFT code, with plane waves and PAW, and any other functional is a single point on that structure, scaled to its own volume but for HSE06 and TASK. The changes from the pure host missed their check against six measured alloys, of Cu, Ag, Ni and Ge. All fell, as measured, but five fell too far, and the median error was 91% (19 mJ/m²). In Cu that can take the energy below zero, where the measured ones stay positive. The one semiconductor was GeSi, whose measured change is within its own error. Real alloys needn't be random."], "members": [{"member": "x = 0", "r2SCAN": 54.6, "HSE06": 52.5, "PBEsol": 34.7, "r2SCAN in VASP": 56.4}, {"member": "x = 0.083", "note": "Its 3 quasirandom cells span 0.2 mJ/m².", "r2SCAN": 55.4, "HSE06": 52.6, "PBEsol": 36.1}, {"member": "x = 0.167", "note": "Its 3 quasirandom cells span 0.2 mJ/m².", "r2SCAN": 56.4, "HSE06": 53.0, "PBEsol": 37.8}, {"member": "x = 0.25", "note": "Its 3 quasirandom cells span 0.1 mJ/m².", "r2SCAN": 57.6, "HSE06": 53.6, "PBEsol": 39.8}, {"member": "x = 0.333", "note": "Its 3 quasirandom cells span 0.3 mJ/m².", "r2SCAN": 59.0, "HSE06": 54.3, "PBEsol": 41.9}, {"member": "x = 0.5", "note": "Its 3 quasirandom cells span 0.6 mJ/m².", "r2SCAN": 62.4, "HSE06": 56.5, "PBEsol": 47.1}, {"member": "x = 0.667", "note": "Its 3 quasirandom cells span 0.2 mJ/m².", "r2SCAN": 66.5, "HSE06": 59.4, "PBEsol": 53.0}, {"member": "x = 0.833", "note": "Its 3 quasirandom cells span 0.3 mJ/m².", "r2SCAN": 72.0, "HSE06": 63.7, "PBEsol": 60.7}, {"member": "x = 1", "r2SCAN": 78.4, "HSE06": 68.9, "PBEsol": 69.5}], "agreement": {"margin": 3.0, "all methods": {"on_each_member's_sign": {"agree": 9, "disagree": 0}, "on_each_pair's_order": {"agree": 23, "disagree": 0, "too_close_to_tell": 13}}, "HSE06 against r2SCAN": {"on_each_member's_sign": {"agree": 9, "disagree": 0}, "on_each_pair's_order": {"agree": 23, "disagree": 0, "too_close_to_tell": 13}, "mean_difference": -5.31, "mean_absolute_difference_as_percent_of_the_mean_size": 8.5, "mean_absolute_difference_in_changes_between_members_as_percent_of_their_mean_size": 32.6}, "PBEsol against r2SCAN": {"on_each_member's_sign": {"agree": 9, "disagree": 0}, "on_each_pair's_order": {"agree": 28, "disagree": 0, "too_close_to_tell": 8}, "mean_difference": -15.7, "mean_absolute_difference_as_percent_of_the_mean_size": 25.2, "mean_absolute_difference_in_changes_between_members_as_percent_of_their_mean_size": 47.5}}}]}